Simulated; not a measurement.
{"material": "Al0.83Sc0.17N with O on 12.5% of the anion sites and compensating vacancies on 4.17% of the cation sites, stress-free", "wanted": "its permittivity, stiffness and piezoelectric constants", "series": ["Wurtzites with 6 O on anion sites and 2 cation vacancies, in a cell of 48 formula units, stress-free: the host changes", "Al0.83Sc0.17N with 3n O on anion sites and n cation vacancies, in a cell of 48 formula units, stress-free: the number n changes"], "method": "Plane-wave PAW DFT in our DFT code, at 0 K, in a neutral periodic cell of 48 formula units, Al38Sc8N42O6, with a smooth cutoff centred at 570 eV (510 in HSE06). Structures were searched with the learned potential PET-MAD, and relaxed on the forces of r²SCAN+rVV10. The cations are in one fixed quasi-random arrangement. Vacancies and guest anions are on the lowest sites that a search of the stress-free phase found. The cell's a and c are relaxed, and it keeps its hexagonal shape. Values in r²SCAN, PBEsol, LDA and HSE06 are each relaxed again in that functional, on its own lattice. Gaps are between the last filled and the first empty level on four k-points that include Γ, after a search for lower electronic states. Optical permittivities and Born charges are by perturbation theory, on k-points that our DFT code refines. The ions' harmonic response, the stiffness and the Berry phases are by finite differences on the k-point (¼, ¼, ¼), and in HSE06 on those four points.", "definitions": "Permittivities are relative and at fixed strain, stiffnesses are at fixed field, and piezoelectric constants are the proper ones. All are those of one domain, with no part from moving walls, hopping defects or a change of phase. Axis 3 is c, from a cation to the anion that it bonds along c, and the tensors are averaged about it. d33f = e33/C33 and e31f = e31 − e33·C13/C33 are a clamped film's, kt² = e33²/(e33² + ε₀·ε33·C33), and the sound speed is the longitudinal one at open circuit. The effective polar frequency is that at which one vibration with all the Born charges' strength would give the ions' part of the permittivity. The shifts are means along axis 3, for a field or a strain along it, and linearity is tested only there. Coordinations are Hoppe's effective ones.", "known_errors": ["Mean errors of r²SCAN+rVV10 against measurements at room temperature, with marks that were set beforehand: undoped wurtzites' stiffness, 5% on 15 values (mark 10%); undoped wurtzites' piezoelectric constants, 17% on 6 values (mark 20%); undoped wurtzites' static permittivity, 8% on 5 values (mark 15%); AlScN's stiffness, 5% on 14 values (mark 10%) and 8% on 6 changes with doping (mark 50%); AlScN's piezoelectric constants e, 10% on 11 values (mark 20%) and 22% on 2 changes with doping (mark 50%); AlScN's piezoelectric constants d, 13% on 7 values (mark 30%); d33 in wurtzite alloys other than AlScN, 57% on 4 values (mark 30%), which misses; their gain in d33, 37% on 6 changes with doping (mark 50%); AlN alloys' coupling, 36% on 7 values (mark 30%) and 65% on 2 changes with doping (mark 50%), which misses; AlN alloys' sound speed, 6% on 5 values (mark 7%) and 20% on 3 changes with doping (mark 50%); AlN alloys' static permittivity, 19% on 8 values (mark 20%); wurtzites' optical permittivity, 12% on 11 values (mark 10%) and 37% on 5 changes with doping (mark 50%), which misses.", "For AlN and its alloys alone, the sizes were off by these amounts: static permittivity −35 to +15% (9 values); constants e −13 to +24% (14 values); constants d −22 to +28% (9 values); coupling −4 to +94% (7 values); stiffness −16 to +14% (19 values); optical permittivity −6 to −3% (3 values).", "Most alloys' measured values are films' or resonators', and laboratories differ by up to about half, so that error may not all be the method's. Strained films, GaN's piezoelectric constants and hosts other than AlN, GaN and ZnO weren't checked against measurements.", "Against denser k-meshes, in three alloys, the semilocal permittivities, stiffnesses and e33 moved by 0.2% at most, and the shears' e by under 2%.", "In 8 polar cells VASP, along our DFT code's patterns of shifts, differed on average by 12.6% in the ions' part of ε33, 1.2% in e33 and 0.3% in C33.", "In 12 nitride alloys, the standard deviation between two or three quasi-random arrangements was 0 to 8% in e33, 1 to 12% in d33f and 0 to 5% in ε33."], "phases": {"wurtzite": {"static_permittivity_33": {"r²SCAN+rVV10": 12.53, "r²SCAN": 12.72, "PBEsol": 13.64, "LDA": 13.37, "HSE06": 12.7}, "static_permittivity_11": {"r²SCAN+rVV10": 8.22, "r²SCAN": 8.25, "PBEsol": 8.72, "LDA": 8.54, "HSE06": 8.1}, "optical_permittivity_33": {"r²SCAN+rVV10": 4.58, "r²SCAN": 4.56, "PBEsol": 4.99, "LDA": 4.92, "HSE06": 4.41}, "optical_permittivity_11": {"r²SCAN+rVV10": 4.36, "r²SCAN": 4.34, "PBEsol": 4.72, "LDA": 4.66, "HSE06": 4.21}, "e33_C_per_m2": {"r²SCAN+rVV10": 2.22, "r²SCAN": 2.2, "PBEsol": 2.38, "LDA": 2.46, "HSE06": 2.3}, "e31_C_per_m2": {"r²SCAN+rVV10": -0.81, "r²SCAN": -0.79, "PBEsol": -0.85, "LDA": -0.9, "HSE06": -0.82}, "e15_C_per_m2": {"r²SCAN+rVV10": -0.28, "r²SCAN": -0.26, "PBEsol": -0.29, "LDA": -0.3, "HSE06": -0.27}, "d33_pm_per_V": {"r²SCAN+rVV10": 14.3, "r²SCAN": 14.0, "PBEsol": 18.1, "LDA": 18.6, "HSE06": 15.2}, "d31_pm_per_V": {"r²SCAN+rVV10": -5.6, "r²SCAN": -5.4, "PBEsol": -7.0, "LDA": -7.3, "HSE06": -5.9}, "d15_pm_per_V": {"r²SCAN+rVV10": -2.7, "r²SCAN": -2.6, "PBEsol": -3.1, "LDA": -3.1, "HSE06": -2.6}, "d33f_pm_per_V": {"r²SCAN+rVV10": 8.86, "r²SCAN": 8.78, "PBEsol": 10.61, "LDA": 10.6, "HSE06": 9.32}, "e31f_C_per_m2": {"r²SCAN+rVV10": -1.89, "r²SCAN": -1.84, "PBEsol": -2.12, "LDA": -2.25, "HSE06": -1.96}, "thickness_coupling_kt2_percent": {"r²SCAN+rVV10": 15.1, "r²SCAN": 14.6, "PBEsol": 17.3, "LDA": 18.0, "HSE06": 16.0}, "C33_GPa": {"r²SCAN+rVV10": 250, "r²SCAN": 251, "PBEsol": 224, "LDA": 232, "HSE06": 246}, "C11_GPa": {"r²SCAN+rVV10": 320, "r²SCAN": 320, "PBEsol": 299, "LDA": 312, "HSE06": 322}, "C12_GPa": {"r²SCAN+rVV10": 135, "r²SCAN": 132, "PBEsol": 130, "LDA": 138, "HSE06": 134}, "C13_GPa": {"r²SCAN+rVV10": 122, "r²SCAN": 119, "PBEsol": 119, "LDA": 127, "HSE06": 122}, "C44_GPa": {"r²SCAN+rVV10": 102, "r²SCAN": 102, "PBEsol": 94, "LDA": 98, "HSE06": 103}, "sound_speed_along_c_km_per_s": {"r²SCAN+rVV10": 9.48, "r²SCAN": 9.48, "PBEsol": 9.12, "LDA": 9.2, "HSE06": 9.46}, "gap_eV": {"r²SCAN+rVV10": 3.49, "r²SCAN": 3.5, "PBEsol": 3.08, "LDA": 3.06, "HSE06": 4.47}, "lattice_constants_A": {"r²SCAN+rVV10": [3.185, 4.966], "r²SCAN": [3.189, 4.977], "PBEsol": [3.194, 4.964], "LDA": [3.17, 4.917], "HSE06": [3.188, 4.963]}, "what_explains_them_in_r²SCAN+rVV10": {"c_over_a": 1.559, "mean_u": 0.3906, "least_and_most_buckling_of_a_column_A": [0.29, 0.65], "volume_per_cation_site_A3": 21.82, "density_g_per_cm3": 3.281, "by_element": {"Al": {"coordination": 4.0, "bond_A": 1.884, "bader_charge_e": 2.5, "born_charge_11_33_e": [2.58, 2.7], "shift_against_N_pm_per_MV_per_cm": 0.28, "shift_against_N_pm_per_percent_of_strain": 1.01}, "Sc": {"coordination": 4.0, "bond_A": 2.061, "bader_charge_e": 1.91, "born_charge_11_33_e": [2.99, 3.35], "shift_against_N_pm_per_MV_per_cm": 0.65, "shift_against_N_pm_per_percent_of_strain": 2.66}, "N": {"coordination": 3.8, "bond_A": 1.91, "bader_charge_e": -2.39, "born_charge_11_33_e": [-2.6, -2.73]}, "O": {"coordination": 2.8, "bond_A": 1.835, "bader_charge_e": -1.68, "born_charge_11_33_e": [-2.14, -2.41], "shift_against_N_pm_per_MV_per_cm": 0.04, "shift_against_N_pm_per_percent_of_strain": 0.05}}, "largest_shear_stress_that_the_held_shape_leaves_GPa": 1.0, "vacancies'_and_guest_anions'_sites": [{"what": "cation vacancy", "bonded_sites": ["N", "O", "O", "O"], "nearest_vacancy_A": 5.5}, {"what": "cation vacancy", "bonded_sites": ["N", "O", "O", "O"], "nearest_vacancy_A": 5.5}, {"what": "O", "bonded_sites": ["Al", "Al", "Al", "vacancy"], "nearest_vacancy_A": 1.9}, {"what": "O", "bonded_sites": ["Al", "Al", "Al", "vacancy"], "nearest_vacancy_A": 1.9}, {"what": "O", "bonded_sites": ["Al", "Al", "Sc", "vacancy"], "nearest_vacancy_A": 1.9}, {"what": "O", "bonded_sites": ["Al", "Al", "Sc", "vacancy"], "nearest_vacancy_A": 1.9}, {"what": "O", "bonded_sites": ["Al", "Al", "Sc", "vacancy"], "nearest_vacancy_A": 1.9}, {"what": "O", "bonded_sites": ["Al", "Al", "Sc", "vacancy"], "nearest_vacancy_A": 1.9}], "effective_polar_frequency_11_33_per_cm": [637, 470], "ions'_part_of_the_permittivity_33": {"linear": 7.95, "between fields of ±1 MV/cm": 7.94}, "with_the_ions_clamped": {"e33_C_per_m2": -0.44, "C33_GPa": 393}, "ions'_part_of_e33_C_per_m2": {"linear": 2.66, "between strains of ±0.5%": 2.66}}}}, "changes": {"from": "AlN with Sc on 16.7% of the cation sites, stress-free", "the wurtzite phase's static permittivity along c": {"r²SCAN+rVV10": 1.61, "r²SCAN": 1.78, "PBEsol": 1.98, "LDA": 1.96, "HSE06": 1.84, "methods_agree_on_the_sign": "yes"}, "the wurtzite phase's e33, in C/m²": {"r²SCAN+rVV10": 0.23, "r²SCAN": 0.28, "PBEsol": 0.3, "LDA": 0.28, "HSE06": 0.29, "methods_agree_on_the_sign": "yes"}, "the wurtzite phase's d33 with its plane clamped, in pm/V": {"r²SCAN+rVV10": 1.88, "r²SCAN": 2.07, "PBEsol": 2.62, "LDA": 2.5, "HSE06": 2.21, "methods_agree_on_the_sign": "yes"}, "the wurtzite phase's thickness coupling kt², in %": {"r²SCAN+rVV10": 2.5, "r²SCAN": 2.8, "PBEsol": 3.5, "LDA": 3.1, "HSE06": 3.1, "methods_agree_on_the_sign": "yes"}, "the wurtzite phase's C33, in GPa": {"r²SCAN+rVV10": -35, "r²SCAN": -36, "PBEsol": -36, "LDA": -37, "HSE06": -37, "methods_agree_on_the_sign": "yes"}}, "r²SCAN+rVV10_structure_of_the_wurtzite_phase": {"cell_A": [[9.556, 0.0, 0.0], [0.0, 11.035, 0.0], [0.0, 0.0, 9.931]], "fractional_positions": {"Al": "0.0029 0.0025 0.0011; 0.1685 0.2474 0.0031; 0.9980 0.1649 0.2516; 0.1612 0.4133 0.2495; 0.9945 0.0030 0.5004; 0.1584 0.2521 0.4977; 0.9982 0.1683 0.7506; 0.1587 0.4157 0.7537; 0.0041 0.5024 0.0001; 0.1650 0.7515 0.0019; 0.0011 0.6712 0.2508; 0.1580 0.9210 0.2474; 0.9934 0.4987 0.5040; 0.9949 0.6680 0.7565; 0.1615 0.9189 0.7596; 0.3309 0.0034 0.0077; 0.4962 0.2498 0.0084; 0.3301 0.1710 0.2425; 0.5035 0.4087 0.2526; 0.5069 0.2438 0.4925; 0.3303 0.4982 0.0067; 0.4926 0.7500 0.9960; 0.5039 0.9205 0.2531; 0.5152 0.7514 0.5069; 0.5018 0.9144 0.7519; 0.8345 0.2509 0.9970; 0.6699 0.1621 0.2534; 0.6746 0.9977 0.5028; 0.8329 0.2497 0.5047; 0.6724 0.1658 0.7483; 0.8364 0.4183 0.7535; 0.6639 0.4992 0.9978; 0.8402 0.7512 0.0015; 0.8370 0.9195 0.2518; 0.6722 0.5002 0.5075; 0.8360 0.7485 0.5027; 0.6753 0.6689 0.7556; 0.8407 0.9155 0.7485", "Sc": "0.3302 0.9967 0.4885; 0.4982 0.4042 0.7476; 0.3283 0.6744 0.2610; 0.3316 0.4928 0.4848; 0.3262 0.6727 0.7174; 0.6668 0.0013 0.9912; 0.8364 0.4138 0.2456; 0.6664 0.6700 0.2431", "N": "0.9979 0.0040 0.1914; 0.1580 0.2500 0.1957; 0.9954 0.1656 0.4445; 0.1426 0.4114 0.4375; 0.0060 0.0041 0.6905; 0.0011 0.1673 0.9396; 0.1648 0.4131 0.9440; 0.0132 0.5109 0.1884; 0.1526 0.7614 0.1931; 0.9997 0.5057 0.6954; 0.0006 0.6658 0.9443; 0.1677 0.9200 0.9479; 0.3313 0.9992 0.2101; 0.5057 0.2447 0.2013; 0.3300 0.1812 0.4426; 0.5207 0.4072 0.4461; 0.3336 0.1664 0.9757; 0.4957 0.4159 0.9543; 0.3331 0.4867 0.2061; 0.4960 0.7654 0.1847; 0.3497 0.6735 0.4699; 0.5176 0.9133 0.4438; 0.3191 0.4878 0.6919; 0.5207 0.7552 0.6972; 0.3280 0.6633 0.9509; 0.4842 0.9138 0.9387; 0.6694 0.9991 0.1999; 0.8331 0.2354 0.1868; 0.6736 0.1607 0.4447; 0.8323 0.4142 0.4556; 0.6705 0.9995 0.6995; 0.8346 0.2510 0.6961; 0.6642 0.1829 0.9354; 0.8366 0.4188 0.9480; 0.6561 0.4933 0.1858; 0.8465 0.7593 0.1908; 0.6745 0.6646 0.4528; 0.8384 0.9133 0.4458; 0.6767 0.5053 0.6998; 0.8391 0.7515 0.6927; 0.6691 0.6693 0.9500; 0.8494 0.9119 0.9368", "O": "0.1358 0.2636 0.6823; 0.9750 0.6526 0.4342; 0.1451 0.9345 0.4285; 0.1415 0.7622 0.7173; 0.3290 0.9583 0.6888; 0.5247 0.2366 0.6732"}}, "run_times": ["one phase's search with PET-MAD, and its r²SCAN+rVV10 relaxations in our DFT code, 2 runs (94 atoms): 826 to 2,755 s each on 8 vCPUs (AMD EPYC).", "r²SCAN+rVV10 relaxations and responses to fields and strains, for 1 phase, in our DFT code (94 atoms): 596 s on 16 vCPUs (AMD EPYC).", "the phases relaxed again in r²SCAN, in our DFT code, with steps from PET-MAD (94 atoms): 40 s on 8 vCPUs (AMD EPYC).", "r²SCAN relaxations and responses to fields and strains, for 1 phase, in our DFT code (94 atoms): 386 s on 16 vCPUs (AMD EPYC).", "the phases relaxed again in PBEsol, in our DFT code, with steps from PET-MAD (94 atoms): 40 s on 8 vCPUs (AMD EPYC).", "PBEsol relaxations and responses to fields and strains, for 1 phase, in our DFT code (94 atoms): 348 s on 16 vCPUs (AMD EPYC).", "the phases relaxed again in LDA, in our DFT code, with steps from PET-MAD (94 atoms): 46 s on 8 vCPUs (AMD EPYC).", "LDA relaxations and responses to fields and strains, for 1 phase, in our DFT code (94 atoms): 234 s on 16 vCPUs (AMD EPYC).", "HSE06 relaxations and responses to fields and strains, for 1 phase, in our DFT code (94 atoms): 111 s on one H200."]}